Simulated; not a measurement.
{"formula": "Ga2SeO6", "space_group": "P4_2/mnm", "property": "effective masses", "method": {"name": "r²SCAN without spin–orbit coupling or phonons, as the bare bands' conductivity masses, averaged over each edge's carriers at 300 K", "program": "The DFT code and BoltzTraP2 26.3.1"}, "notes": ["A carrier's mass is the harmonic mean over directions.", "The distance to the next band is the least at one k-point, among the states within 0.1 eV of the edge."], "caution": "Some of these results are doubtful; see the notes after them.", "structure": {"cell": {"a": 4.462, "c": 8.696}, "sites": [["Ga", "4e", 0, 0, 0.3349], ["Se", "2a", 0, 0, 0], ["O", "4f", 0.2893, 0.2893, 0], ["O", "8j", 0.3122, 0.3122, 0.3443]], "relaxed_in": "r²SCAN", "starting_structure": "a calculated one from the Open Quantum Materials Database"}, "values": {"electron_mass_mₑ": 0.27, "electron_masses_by_direction_mₑ": {"in the ab plane": 0.28, "along c": 0.24}, "electron_density_of_states_mass_mₑ": 0.26, "effective_density_of_conduction_states_at_300_K_per_cm3": 3.3e+18, "conduction_bottom_at": "Γ", "distance_to_the_next_conduction_band_eV": 1.6, "hole_mass_mₑ": 1.6, "hole_masses_by_direction_mₑ": {"in the ab plane": 1.5, "along c": 2.1}, "hole_density_of_states_mass_mₑ": 1.6, "effective_density_of_valence_states_at_300_K_per_cm3": 5.1e+19, "valence_top_at": "Γ", "distance_to_the_next_valence_band_eV": 0.38}, "ground_state": {"method": "r²SCAN", "program": "dft", "energy_above_hull_meV_per_atom": 60, "magnetic_order": "none"}, "notes_on_the_results": {"notes": ["The gap of these bands, 1.08 eV, is well under HSE06's with spin–orbit coupling, 2.35, so a light band's mass is probably too light.", "The remaining notes are on the crystal's structure and ground state.", "At its size, the gap in r²SCAN is typically 20 to 40% too narrow, by our tests, and can be under half the real one."], "on_the_method": {"known_error": "These bands' gap is far from HSE06's, which our tests don't cover, and a light band's mass can then be off by a factor of two or more."}}, "run_times": {"this_property": ["r²SCAN single point with band energies, 3 runs (18 atoms, 75 k-points): from 12 s (bands at 40 k-points) to 15 s (bands at 52 k-points) on 4 vCPUs (AMD EPYC), summing to 42 s.", "r²SCAN single point with band energies, 3 runs (18 atoms, 75 k-points): from 7 s (bands at 68 k-points) to 13 s (bands at 320 k-points) on 16 vCPUs (AMD EPYC), summing to 32 s.", "BoltzTraP2, band interpolation and Boltzmann transport (18 atoms, 3 bands, 200 irreducible k-points): 8 s on 4 vCPUs (Intel Xeon).", "Together these used 12 vCPU-minutes."]}}